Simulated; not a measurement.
{"formula": "CaPt2Al2", "space_group": "P4/nmm", "property": "orbital make-up of the electronic states", "method": {"name": "r²SCAN, with Löwdin's projections of the states", "program": "our DFT code", "known_error": "In our tests on 61 crystals, our DFT code and VASP agreed within 0.05 eV on a centre and 1 point on a share nine times in ten, but another choice of orbitals often changes a share by 10 to 60% of itself, and typically moves a centre by 0.1 eV, or by 0.3 for an early metal's d and 0.7 for a metal's p."}, "notes": ["Our DFT code projects the states on free atoms' orbitals, made orthogonal by Löwdin's method, and our own script averages over energy, so counts and shares are approximate.", "A shell's centre is the mean energy of the middle 80% of its filled states, over all its element's atoms, and its marks are the means around their 10% and 90% points. Its count includes its share of the bonds, so a formally empty shell has one too.", "Energies are from the Fermi level, and states are counted down to −12 eV, or −17 for Al 3p. A shell may have gaps between its marks, so its centre is a mean and needn't be a level. Weight in a distant band can pull a mark far out, and the centre too.", "Densities of states are of both spins, and are converged to about 5%, except beside narrow peaks and in dips. Those at the Fermi level are averaged over about 0.1 eV, so beside a steep edge they take in its tail.", "The rest of the states lies in shells that aren't named, such as most elements' outer s, or in no orbital, as between the atoms. Most metals' empty p shells aren't projected on, so their neighbours' counts and shares take in part of that weight.", "The empty d shell of Ca is projected on for the shares, and not for the counts.", "The d shell of Ca is wide enough to take in part of the neighbours' states, so its weight at the Fermi level can be too high.", "These states are calculated without spin–orbit coupling, which would split Pt 5d."], "caution": "The crystal's structure or ground state is in some doubt; see the notes after the results.", "values": {"filled_shells": {"Pt 5d": {"electrons_per_atom": 9.1, "centre_eV": -4.02, "lower_mark_eV": -5.6, "upper_mark_eV": -2.6}, "Al 3p": {"electrons_per_atom": 2.3, "centre_eV": -3.61, "lower_mark_eV": -7.0, "upper_mark_eV": -0.5}}, "states_at_the_fermi_level_per_eV_per_atom": 0.48, "mean_states_per_eV_per_atom_in_ranges_from_the_fermi_level": {"−1.5 to 0 eV": 0.33, "−0.3 to 0 eV": 0.4, "0 to 0.3 eV": 0.48, "0 to 1.5 eV": 0.45}, "shares_at_the_fermi_level_percent": {"Al 3p": 44, "Ca 3d": 19, "Pt 5d": 19, "the rest": 18}, "states_at_the_fermi_level_per_eV_per_atom_of_its_element": {"Ca 3d": 0.46, "Pt 5d": 0.23, "Al 3p": 0.53}}, "structure": {"origin_choice": 2, "cell": {"a": 4.157, "c": 10.691}, "sites": [["Ca", "2c", 0.25, 0.25, 0.2504], ["Pt", "2a", 0.75, 0.25, 0], ["Pt", "2c", 0.25, 0.25, 0.6353], ["Al", "2b", 0.75, 0.25, 0.5], ["Al", "2c", 0.25, 0.25, 0.8694]], "relaxed_in": "r²SCAN", "starting_structure": "a calculated one from the Alexandria database"}, "ground_state": {"method": "r²SCAN", "program": "our DFT code", "energy_above_hull_meV_per_atom": 6, "magnetic_order": "none"}, "notes_on_the_results": {"notes": ["Within 1.5 eV of the Fermi level the density of states, per eV and atom and averaged over about 0.1 eV, is highest (0.53) at +0.35 eV. Within 1.5 eV of the Fermi level it is lowest (0.23) at the lower end of that range.", "The remaining notes are on the crystal's structure and ground state.", "The crystal lies 6 meV per atom above another structure of this formula, one from OQMD in space group I4/mmm."]}, "run_times": {"this_property": ["Our DFT code, r²SCAN single point with density of states, 2 runs (10 atoms, 324 k-points, 1,536-point k-mesh for the density of states): 12 to 16 s each on 16 vCPUs (AMD EPYC).", "Of these, the runs added for the analysis of the shells (methods run: r²SCAN) used 3.2 vCPU-minutes.", "Of these, the runs added for the analysis of the Fermi level (methods run: r²SCAN) used 4.3 vCPU-minutes.", "A calculation may also rest on runs that weren't added for it."]}}